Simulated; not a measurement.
{"material": "amorphous Sb₁₅Te₈₅", "family": "selector and phase-change alloys", "design": {"base": "Te", "second": "Sb", "second_percent": 15, "third": null, "third_percent": 0, "fourth": null, "fourth_percent": 0}, "nominal_atomic_percent": {"Sb": 15.0, "Te": 85.0}, "method": "One cell of this glass, which learned potentials quenched from the melt and DFT then relaxed. One cell's values scatter about the glass's. The melts were cooled under a load, which was chosen to bring six trial glasses near their measured densities. So fast a quench leaves more disorder than a real glass has, and the composition may really crystallise or unmix. VASP then calculated the cells in r²SCAN+rVV10 at one k-point, without spin. A cell counts as relaxed if no force is over 0.15 eV/Å. A learned potential proposes how the ions follow a strain or a field, and directions in which it slides are pinned. That can leave one cell's modulus a fifth too high. The moduli are Voigt's averages, an upper bound. Neighbours are counted within 0.4 Å of the sum of their covalent radii but not across four-membered rings, and their means are over the atoms. The mean bond length averages each kind of bond's median. The formation energy is from the elements' crystals and molecules, whose runs had their own cutoff and k-meshes, with no correction. The electrons' responses are plain r²SCAN's. The spectrum is of independent electrons on a finer mesh, with the empty bands raised by HSE06's shift. Tauc's line is fitted where α is 100,000 to 400,000 per cm. The index is at 1550 nm, from that spectrum alone. The index leaves out the defects' absorption, below the Tauc gap or under 0.25 eV in r²SCAN. A nearly gapless cell's index can be a fifth from the others'.", "check_against_measurements": {"summary": "Against measurements on chalcogenide films and glasses, this method's mean error, and its root-mean-square error in a change, were: density 3% low and 4% (32 cases, and 1 with no value); Young's modulus 14% low and 20% (32 cases); index 7% high and 11% (18 cases); dielectric constant κ 4% high and 24% (8 cases, and 2 with no value); Tauc gap 22% low and 29% (27 cases). Over amorphous materials of all sorts, they were 1% high and 2% for 50 bond lengths, and 1% high and 13% for 53 coordination numbers. Between like materials the Tauc gap did no better than predicting no change. There were too few cases to judge dielectric constant κ. No formation energy or thermal conductivity was compared.", "properties": {"density": {"bar": "met", "least_change_taken_as_resolved": "10%"}, "Young's modulus": {"bar": "missed, with an error in a change of 20%, against a bar of 13% and 44% for predicting no change", "least_change_taken_as_resolved": "22%"}, "refractive index": {"bar": "missed, with an error in a change of 11%, against a bar of 3.5% and 22% for predicting no change", "least_change_taken_as_resolved": "13%"}, "mean bond length": {"bar": "missed, with an error in a change of 2.7% among films, against a bar of 2% and 22% for predicting no change", "least_change_taken_as_resolved": "4%"}, "mean coordination number": {"bar": "missed, with an error in a change of 13% (15% among films), against a bar of 10% and 69% for predicting no change", "least_change_taken_as_resolved": "17%"}}, "failed": {"Tauc gap, between like materials": "an error in a change of 29%, against a bar of 9% and 24% for predicting no change"}}, "atoms_in_the_cell": {"Sb": 14, "Te": 83}, "density_g_per_cm3": 5.791, "youngs_modulus_gpa": 17.767, "mean_coordination": 2.371, "mean_bond_length_angstrom": 2.864, "formation_energy_ev_per_atom": 0.09, "bulk_modulus_gpa": 16.661, "shear_modulus_gpa": 6.718, "failures": [], "structure_from_the_learned_potential": {"cubic_cell_side_angstrom": 14.894, "positions_angstrom": {"Sb": [[1.681, 11.483, 11.251], [3.993, 2.662, 13.275], [5.371, 12.363, 6.063], [11.504, 6.747, 3.846], [7.672, 7.134, 4.458], [14.595, 1.439, 9.945], [10.633, 9.119, 0.849], [10.02, 1.157, 7.558], [7.143, 6.017, 12.242], [14.344, 10.605, 9.569], [6.43, 11.333, 11.018], [4.242, 7.948, 10.482], [14.657, 2.251, 14.614], [3.016, 0.147, 1.106]], "Te": [[0.021, 7.517, 4.456], [8.264, 9.681, 2.905], [1.318, 8.863, 2.327], [12.864, 4.469, 4.951], [8.187, 0.043, 4.885], [10.383, 0.6, 1.925], [3.033, 10.362, 14.364], [0.14, 13.104, 8.266], [4.033, 2.021, 6.877], [3.824, 1.622, 9.584], [0.302, 4.871, 3.376], [6.191, 13.368, 3.529], [10.189, 10.468, 9.816], [9.458, 2.146, 10.156], [9.257, 5.53, 2.509], [10.063, 11.416, 4.285], [13.043, 9.176, 13.888], [8.785, 12.661, 8.57], [5.344, 4.89, 10.125], [4.695, 6.527, 13.681], [12.982, 1.453, 7.522], [9.521, 11.606, 14.847], [1.42, 9.881, 7.569], [13.175, 6.563, 7.701], [2.117, 7.338, 8.459], [12.393, 13.225, 7.406], [6.76, 0.595, 11.11], [6.407, 7.819, 0.971], [3.444, 13.755, 9.25], [12.498, 0.941, 13.231], [14.641, 12.769, 13.011], [12.161, 11.781, 11.535], [3.798, 12.294, 1.98], [1.477, 3.452, 6.551], [11.615, 13.338, 0.464], [14.23, 1.035, 3.899], [6.903, 0.401, 7.307], [5.742, 0.907, 0.539], [13.867, 7.455, 10.316], [4.283, 10.635, 9.308], [8.571, 13.821, 12.575], [8.734, 2.841, 3.657], [5.783, 10.105, 13.51], [1.679, 12.088, 3.832], [2.585, 14.142, 5.569], [10.895, 4.562, 14.042], [11.688, 14.853, 4.282], [1.696, 8.892, 12.324], [5.034, 4.168, 2.904], [8.877, 8.383, 13.549], [2.037, 6.41, 1.002], [10.741, 14.429, 10.728], [6.967, 4.055, 14.347], [11.522, 4.561, 8.8], [13.088, 3.146, 11.628], [12.387, 3.808, 1.345], [0.892, 3.874, 9.186], [4.288, 9.877, 4.986], [2.681, 5.019, 12.061], [2.982, 1.312, 3.709], [6.168, 13.158, 14.559], [12.012, 10.325, 7.421], [7.833, 10.919, 6.568], [0.245, 5.702, 13.776], [12.482, 11.069, 2.933], [5.79, 8.246, 6.715], [9.93, 3.726, 6.27], [4.621, 6.922, 2.895], [7.153, 8.455, 10.155], [9.169, 2.404, 13.806], [12.989, 6.688, 0.605], [9.44, 6.381, 9.741], [2.72, 3.29, 0.829], [0.0, 11.009, 0.369], [4.093, 5.986, 6.437], [4.681, 13.608, 11.954], [7.514, 4.642, 8.37], [6.321, 4.47, 5.431], [11.336, 7.792, 11.718], [14.044, 10.381, 5.22], [9.94, 7.402, 6.134], [14.69, 14.787, 1.431], [1.753, 0.931, 12.745]]}}, "structure_relaxed_by_dft": {"cubic_cell_side_angstrom": 15.22, "positions_angstrom": {"Sb": [[1.813, 11.261, 10.971], [3.735, 2.822, 13.869], [5.721, 12.515, 6.167], [11.926, 6.857, 3.912], [8.047, 7.358, 4.41], [15.024, 1.444, 9.933], [10.691, 9.649, 0.603], [9.909, 1.139, 7.559], [7.167, 5.717, 12.733], [14.636, 10.601, 9.32], [6.867, 11.904, 11.381], [4.75, 8.346, 11.114], [14.905, 1.863, 15.047], [2.88, 0.104, 1.602]], "Te": [[15.038, 7.58, 4.593], [8.499, 9.822, 2.808], [0.725, 9.054, 2.272], [13.048, 4.377, 4.844], [8.288, 0.048, 4.728], [10.635, 0.559, 2.064], [3.661, 11.043, 14.506], [0.207, 13.227, 8.067], [4.508, 2.523, 7.502], [3.672, 1.328, 9.882], [0.313, 4.952, 3.592], [5.95, 13.858, 3.656], [10.433, 10.696, 10.128], [9.338, 2.169, 10.149], [9.762, 5.434, 2.474], [10.315, 11.531, 4.27], [13.168, 9.623, 13.704], [9.351, 13.055, 8.706], [5.518, 4.654, 10.657], [4.797, 6.464, 14.17], [13.159, 1.452, 7.745], [9.702, 12.102, 14.897], [1.504, 9.301, 7.665], [13.255, 6.542, 7.98], [2.413, 7.464, 9.506], [12.728, 13.687, 7.695], [6.545, 0.649, 11.292], [6.765, 7.685, 0.951], [3.494, 13.807, 9.482], [12.891, 0.645, 13.401], [0.223, 12.866, 12.67], [12.618, 12.007, 11.31], [3.273, 12.635, 2.755], [1.897, 3.837, 6.899], [11.864, 13.6, 0.601], [14.5, 1.03, 4.02], [7.112, 0.536, 7.229], [5.614, 0.81, 0.92], [13.885, 7.649, 10.44], [4.996, 10.667, 9.513], [8.55, 14.449, 12.814], [8.795, 2.848, 3.77], [6.297, 10.238, 13.69], [1.602, 12.866, 5.141], [3.066, 14.985, 6.195], [11.36, 4.67, 14.092], [11.903, 0.012, 4.445], [2.312, 9.216, 12.87], [4.691, 4.462, 3.103], [9.04, 8.444, 13.851], [1.917, 6.99, 0.982], [10.661, 14.859, 10.922], [7.396, 3.721, 14.69], [11.728, 4.398, 8.922], [13.421, 2.868, 11.772], [12.286, 4.292, 1.454], [0.904, 4.007, 9.426], [4.69, 10.182, 4.862], [2.649, 5.157, 12.543], [2.727, 1.542, 4.052], [6.197, 13.608, 14.993], [12.281, 10.544, 7.301], [8.271, 11.288, 6.59], [15.217, 6.05, 14.269], [12.843, 11.628, 2.868], [6.215, 8.581, 6.58], [10.047, 3.746, 6.33], [4.766, 7.222, 2.859], [7.54, 8.457, 9.768], [9.73, 2.432, 13.918], [13.093, 7.41, 0.257], [9.338, 6.275, 10.031], [2.399, 3.337, 1.052], [15.142, 11.466, 15.035], [4.438, 6.371, 6.767], [4.826, 13.762, 12.3], [7.59, 4.411, 8.73], [6.238, 4.625, 5.486], [11.304, 8.05, 11.812], [14.201, 10.522, 5.231], [10.279, 7.553, 6.134], [14.896, 14.837, 1.673], [1.725, 0.871, 13.288]]}}, "run_times": ["melt and quench on a learned NEP in LAMMPS, and an anneal on PET-MAD-S 1.6, 6 runs (97 to 104 atoms): 922 to 1,337 s each on 4 vCPUs (AMD EPYC).", "r²SCAN+rVV10 relaxation in VASP, 6 runs (97 to 104 atoms): 997 to 3,115 s each on 16 vCPUs (AMD EPYC, Intel Xeon).", "a step, with no result, 4 runs: 71 to 146 s each on 16 vCPUs (AMD EPYC, Intel Xeon).", "r²SCAN+rVV10 elastic constants in VASP, 6 runs (97 to 104 atoms): 1,049 to 1,751 s each on 16 vCPUs (AMD EPYC, Intel Xeon).", "HSE06 levels in VASP, 4 runs (97 to 104 atoms): 245 to 904 s each on 16 vCPUs (AMD EPYC, Intel Xeon).", "r²SCAN optical spectrum in VASP, 4 runs (97 to 104 atoms): 488 to 886 s each on 16 vCPUs (AMD EPYC, Intel Xeon)."]}